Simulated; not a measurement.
{"formula": "K3NdTb2Te6", "space_group": "C2/m", "property": "relaxed structure and formation energy", "method": {"name": "r²SCAN+rVV10", "program": "our DFT code"}, "notes": ["A learned potential took the relaxation's first steps, and DFT finished it. No distortion of lower symmetry was looked for, except any that an order of spins or orbitals brings, so the crystal may be unstable against one.", "The values with spin–orbit coupling rest on a further run, with no atom moved. All the others leave it out. In our tests on six compounds, our DFT code and VASP differed by 0.01 eV per atom on average in the coupling's effect on the formation energy.", "The hull is built from a list of measured and predicted phases of these elements, in the same method. Most of those were relaxed by a learned potential and then loosely by DFT, which in a few left the potential's cell as it was.", "A label such as K1 counts that element's sites, in the structure's order.", "The formation energy is relative to bcc K, double hcp Nd, hcp Tb (taken without spin, though weak 5d moments would lower that metal by about 20 meV per atom in r²SCAN with 4f frozen) and trigonal Te.", "Our list of phases has no other structure of this formula, so none was compared.", "Nd and Tb are calculated as trivalent, with their 4f electrons held in the core, so those moments and levels are left out. Their PAW files are pslibrary's, regenerated with an added f projector that was set by agreement with VASP.", "Holding 4f in the core leaves false steps in formation energy from one lanthanide to the next. The energy above the hull mostly cancels these steps. A frozen 4f shell overstates the lanthanides' contraction. In our r²SCAN tests against measured cells, insulators' volumes were typically 2% too large with Pr or Nd and 1 to 2% too small with Dy to Tm, against 0.5% too large with Y, La or Lu.", "The gap in r²SCAN+rVV10 is typically 20 to 30% too narrow, by our tests.", "With spin–orbit coupling a gap in r²SCAN+rVV10 is usually too narrow, so it needn't be nearer the real one than the gap without.", "Its values with spin–orbit coupling are our DFT code's without it, plus the changes that VASP finds in r²SCAN, since our DFT code can't add it with our PAW files that hold 4f electrons in the core."], "structure": {"cell": {"a": 7.807, "b": 13.522, "c": 8.513, "beta": 107.81}, "sites": [["K", "2a", 0, 0, 0], ["K", "4g", 0, 0.3356, 0], ["Nd", "2d", 0, 0.5, 0.5], ["Tb", "4h", 0, 0.167, 0.5], ["Te", "4i", 0.2312, 0, 0.7138], ["Te", "8j", 0.2416, 0.33, 0.7146]], "relaxed_in": "r²SCAN+rVV10", "before_relaxation": {"source": "a calculated one from the Alexandria database", "space_group": "C2/m", "cell": {"a": 7.878, "b": 13.645, "c": 8.657, "beta": 107.66}, "sites": [["K", "2a", 0, 0, 0], ["K", "4g", 0, 0.3349, 0], ["Nd", "2d", 0, 0.5, 0.5], ["Tb", "4h", 0, 0.1668, 0.5], ["Te", "4i", 0.2305, 0, 0.7109], ["Te", "8j", 0.2402, 0.3301, 0.711]]}}, "values": {"formation_energy_eV_per_atom": -1.666, "energy_above_hull_meV_per_atom": 1, "band_gap_eV": 1.52, "gap_is_direct": false, "least_direct_gap_eV": 2.11, "density_g_per_cm3": 5.22, "volume_Å3_per_atom": 35.65, "magnetic_order_without_4f_moments": "none", "formation_energy_with_spin_orbit_eV_per_atom": -1.651, "band_gap_with_spin_orbit_eV": 1.22, "least_direct_gap_with_spin_orbit_eV": 1.99, "dimensions_of_bonding": 3, "is_polar": false, "nearest_neighbours_Å": {"Tb–Te": 3.11, "Nd–Te": 3.17, "K–Te": 3.45}, "neighbours": {"K1": "6 Te (2 at 3.45 and 4 at 3.50 Å) [KTe₆ octahedron, angles 80 to 100°]", "K2": "6 Te (2 at 3.46, 2 at 3.49 and 2 at 3.50 Å) [KTe₆ octahedron, angles 80 to 101°]", "Nd": "6 Te at 3.17 Å [NdTe₆ octahedron]", "Tb": "6 Te at 3.11 Å [TbTe₆ octahedron]", "Te1": "2 Tb at 3.11 Å, 1 Nd at 3.17 Å and 3 K (1 at 3.45 and 2 at 3.49 Å)", "Te2": "2 Tb at 3.11 Å, 1 Nd at 3.17 Å and 3 K (1 at 3.46 and 2 at 3.50 Å)"}, "lowest_mixture_of_other_formulas": [{"formula": "KTbTe2", "space_group": "R-3m", "share_of_atoms": 0.667, "formation_energy_eV_per_atom": -1.663, "structure_is_by_analogy": true}, {"formula": "KNdTe2", "space_group": "R-3m", "share_of_atoms": 0.333, "formation_energy_eV_per_atom": -1.675, "structure_is_from": "the Materials Project"}], "energy_above_that_mixture_meV_per_atom": 1}, "notes_on_the_results": {"notes": ["Through its 6 Te, Nd shares edges with 6 Tb. Through its 6 Te, Tb shares edges with 3 Nd and 3 Tb. That count leaves out K.", "No moments survive from a start with parallel spins.", "The band gap is indirect, from Γ to the zone-boundary point k = (0, 1, 0). The least direct gap lies at a point near k = (0, 0.84, 0). Here k is in the reciprocal axes of the conventional cell.", "In VASP's r²SCAN, the gap with spin–orbit coupling is 1.26 eV, against 1.56 eV without it. Its band edges weren't searched for again with spin–orbit coupling, so its gap with that may be too wide."], "on_the_method": {"known_error": "On compounds with a large volume per atom in our tests, it missed measured formation enthalpies by 0.06 eV per atom and volumes by 1.7% on average. Its competing phases and elements may have used any of our builds. Put on one zero, their energies agreed within 0.13 meV per atom in nine of ten, but about one magnetic run in fifty ended in another state."}}, "run_times": {"relaxation_and_ground_state": ["The learned potential PET-OMat, first guess at the structure, which DFT may not use (12 atoms): 6 s on 4 vCPUs (Intel Xeon).", "Our DFT code, r²SCAN+rVV10 single point (12 atoms, 3×3×3 k-mesh, spin-polarised): 54 s on 4 vCPUs (Intel Xeon).", "Our DFT code, r²SCAN+rVV10 relaxation, 2 runs (12 atoms): 21 s (3×3×3 k-mesh, 6 steps) and 21 s (100 k-points, 2 steps) on 16 vCPUs (Intel Xeon).", "Our DFT code, r²SCAN+rVV10 single point with band energies, 3 runs (12 atoms, 3×3×3 k-mesh): from 18 s (bands at 45 k-points) to 24 s (bands at 52 k-points) on 16 vCPUs, summing to 63 s."]}}